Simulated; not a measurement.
{"formula": "Ba2Ca(BO3)2", "space_group": "C2/m", "property": "lattice thermal conductivity", "of": {"temperature_K": 300}, "method": {"name": "the phonons' Boltzmann equation with three-phonon, four-phonon and isotope scattering, and wave-like tunnelling between branches, on forces from r²SCAN", "program": "The DFT code, phono3py 4.13 and FourPhonon 1.3, with our own scripts for the force constants", "known_error": "In our test of r²SCAN near 300 K on 44 crystals that are bonded in three dimensions, it lay typically 13% above single crystals' measured values and 50% above polycrystals', and one in ten was off by a factor of 2."}, "notes": ["The conductivity is a mean over directions, for the perfect lattice as it is at 0 K, whether or not that survives to this temperature.", "The force constants were fitted to the forces in 128 randomly displaced supercells, with Born charges found by perturbation theory with r²SCAN.", "The strongest bonds set the cubic forces' share, which says little of a loosely held atom.", "The carriers' medians are weighted by the heat that each mode carries, and that of the free path needn't be the product of the other two. These medians follow whichever modes still carry the heat, so more scattering can raise them.", "Branches are counted from the lowest at each wavevector.", "The phonons' mesh has 810 wavevectors, and a listed mode's share of the heat is that of all its equivalent wavevectors together. The modes nearest Γ also stand for the longer waves that the mesh misses, so their shares, and those of the lowest frequencies, depend on the mesh.", "Tunnelling between branches is in the conductivity, and is left out of the shares of the heat and of the medians.", "The grains' walls are taken to scatter every phonon. The values by axis within one grain have the bulk crystal's tunnelling.", "An element's sites are numbered in the order in which the structure lists them.", "Wavevectors q are in the reciprocal axes of the conventional cell.", "The remaining notes are on the crystal's structure and ground state.", "The gap in r²SCAN is typically 20 to 30% too narrow, by our tests."], "structure": {"cell": {"a": 9.674, "b": 5.446, "c": 6.64, "beta": 119.52}, "sites": [["Ba", "4i", 0.2115, 0, 0.6843], ["Ca", "2a", 0, 0, 0], ["B", "4i", 0.4371, 0, 0.2449], ["O", "4i", 0.2771, 0, 0.1763], ["O", "8j", 0.0176, 0.2805, 0.2733]], "relaxed_in": "r²SCAN", "starting_structure": "a measured one from the Crystallography Open Database"}, "values": {"conductivity_W_per_m_K": 2.7, "conductivity_by_axis_W_per_m_K": {"a": 3.2, "b": 2.5, "c": 2.2}, "principal_conductivities_W_per_m_K": [2.1, 2.5, 3.3], "isotopically_pure_conductivity_W_per_m_K": 2.7, "conductivity_in_100_nm_grains_W_per_m_K": 2.0, "conductivity_by_axis_within_one_100_nm_grain_W_per_m_K": {"a": 2.5, "b": 2.1, "c": 1.7}, "frequency_below_which_heat_is_carried_in_100_nm_grains_cm-1": {"50%": 64, "90%": 251}, "percent_of_heat_by_the_lowest_three_branches_in_100_nm_grains": 57, "lattice_thermal_diffusivity_mm2_per_s": 1.3, "isochoric_heat_capacity_MJ_per_m3_K": 2.1, "heat_carriers": {"median_free_path_nm": 18, "median_speed_km_per_s": 2.5, "median_lifetime_ps": 6.4, "percent_of_heat_capacity_that_carries_half_the_heat": 0.84}, "frequency_below_which_heat_is_carried_cm-1": {"50%": 51, "90%": 229}, "percent_of_heat_by_frequency_cm-1": {"0 to 50": 47, "50 to 100": 25, "100 to 150": 9, "150 to 200": 5, "200 to 250": 6, "250 to 300": 3, "over 300": 4}, "percent_of_heat_by_branch": {"1": 21, "2": 26, "3": 20, "4": 4, "5": 4, "6": 4, "7 to 33": 20}, "modes_that_carry_the_most_heat": [{"branch": 2, "at": "q = (0, 0, 1/9)", "equivalent_wavevectors": 2, "frequency_cm-1": 17, "speed_km_per_s": 3.1, "lifetime_ps": 120, "percent_of_heat": 5.5}, {"branch": 3, "at": "q = (0, 1/9, 0)", "equivalent_wavevectors": 2, "frequency_cm-1": 44, "speed_km_per_s": 6.1, "lifetime_ps": 16, "percent_of_heat": 3.2}, {"branch": 3, "at": "q = (0, 1/9, 1/9)", "equivalent_wavevectors": 4, "frequency_cm-1": 49, "speed_km_per_s": 5.5, "lifetime_ps": 12, "percent_of_heat": 3.1}, {"branch": 3, "at": "q = (0, 0, 1/9)", "equivalent_wavevectors": 2, "frequency_cm-1": 28, "speed_km_per_s": 4.3, "lifetime_ps": 34, "percent_of_heat": 3.0}, {"branch": 3, "at": "q = (1/5, 0, −1/9)", "equivalent_wavevectors": 2, "frequency_cm-1": 44, "speed_km_per_s": 6.2, "lifetime_ps": 12, "percent_of_heat": 2.4}, {"branch": 3, "at": "q = (1/5, 0, 0)", "equivalent_wavevectors": 2, "frequency_cm-1": 52, "speed_km_per_s": 6.3, "lifetime_ps": 8.7, "percent_of_heat": 1.8}, {"branch": 2, "at": "q = (1/5, 0, −1/9)", "equivalent_wavevectors": 2, "frequency_cm-1": 22, "speed_km_per_s": 3.1, "lifetime_ps": 35, "percent_of_heat": 1.8}, {"branch": 1, "at": "q = (0, 0, 1/9)", "equivalent_wavevectors": 2, "frequency_cm-1": 13, "speed_km_per_s": 2.2, "lifetime_ps": 79, "percent_of_heat": 1.8}], "heat_capacity_weighted_anharmonic_linewidth_percent_of_frequency": 3.2, "cubic_forces_at_classical_thermal_displacements_percent_of_harmonic": 14, "four_phonon_percent_of_heat_carrying_phonons_scattering": 13, "tunnelling_percent_of_conductivity": 10}, "ground_state": {"method": "r²SCAN", "program": "dft", "energy_above_hull_meV_per_atom": 0, "magnetic_order": "none"}, "notes_on_the_results": {"notes": ["The direction of the lowest principal value lies 13° from c.", "The conductivity would be 14% higher without four-phonon scattering, and unchanged in the relaxation-time approximation.", "Our own correction for the longest sound waves, which phono3py's mesh samples poorly, gives 13% of the conductivity.", "Tunnelling isn't calculated again for the mean values without four-phonon scattering, with one isotope of each element and in grains, but is held at 0.27 W/(m K).", "By the fitted force constants, the lowest optical mode at Γ is 78 cm⁻¹, moving the atoms mostly along c, with 82% of its kinetic energy on Ba and 16% on O (12% on O1); and the lowest mode of the waves that double the cell, at q = (0, 0, 1/2), is 46 cm⁻¹, with 58% of its kinetic energy on Ba and 28% on O (15% on O1 and 13% on O2).", "A separate calculation of its harmonic spectrum, by frozen waves, found no imaginary mode at its own wavevectors."]}, "run_times": {"this_property": ["Drawing of randomly displaced supercells: 2 s on 4 vCPUs (AMD EPYC).", "r²SCAN single point, 108 runs: from 9 s (33 atoms, 2×2×2 k-mesh) to 25 s (55 atoms, 6 k-points) on 4 vCPUs (AMD EPYC), summing to 31 min.", "r²SCAN single point, 24 runs (55 atoms): from 7 s (2×2×2 k-mesh) to 14 s (12 k-points) on 16 vCPUs (AMD EPYC), summing to 4.2 min.", "r²SCAN DFPT permittivity and Born charges with their ground state (11 atoms, 60 k-points, further k-points of its own for the field's response): 9 s on 16 vCPUs (AMD EPYC).", "phono3py and FourPhonon, phonon Boltzmann transport with three-phonon scattering and randomly sampled four-phonon processes, after a fit of force constants to given forces (11 atoms, 810 three-phonon q-points): 5.9 min on 16 vCPUs (AMD EPYC).", "Together these used 4.8 vCPU-hours."]}}